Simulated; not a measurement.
{"formula": "RbZn2NpCl8", "space_group": "R-3", "property": "orbital make-up of the electronic states", "method": {"name": "r²SCAN+U (U = 1 eV on Np), with Löwdin's projections of the states", "program": "dft", "known_error": "We haven't tested it with a U on an f shell, and without a U another choice of orbitals often changes a share by 10 to 60% of itself, and typically moves a centre by 0.1 eV, or by 0.3 for an early metal's d and 0.7 for a metal's p."}, "notes": ["The DFT code projects the states on free atoms' orbitals, made orthogonal by Löwdin's method, and our own script averages over energy, so counts and shares are approximate.", "A shell's centre is the mean energy of the middle 80% of its filled states, over all its element's atoms, and its marks are the means around their 10% and 90% points. Its count includes its share of the bonds, so a formally empty shell has one too.", "In our tests against measurement (in arXiv:1505.05245 and arXiv:2007.11150), r²SCAN put the d states of Zn and Cd 1.6 to 3.2 eV too high.", "Energies are from the valence-band top, and states are counted down to −12 eV, or −17 for Rb 4p, Zn 3d, Np 6d and Cl 3p. A shell may have gaps between its marks, so its centre is a mean and needn't be a level. Weight in a distant band can pull a mark far out, and the centre too.", "The U lowers the filled states of the shell that it acts on and raises the empty ones, so these figures depend on its size.", "In reality the 5f states of Np are much changed by spin–orbit coupling and by correlation, which are left out, so their figures are only a rough guide.", "The shares of the highest filled and the lowest empty state are means over any states that are degenerate with them. Those within 0.3 eV can differ, since a flatter band nearby can outweigh that state.", "The rest of the states lies in shells that aren't named, such as most elements' outer s, or in no orbital, as between the atoms. Most metals' empty p shells aren't projected on, so their neighbours' counts and shares take in part of that weight.", "The d shell of Np is wide enough to take in part of the neighbours' states, so its weight in the filled states can be too high.", "These states are calculated without spin–orbit coupling, which would split Rb 4p.", "The remaining notes are on the crystal's structure and ground state.", "The ground state's moments on neptunium are the spins alone, without the orbital moments that spin–orbit coupling brings. The real moments on neptunium, and their order, may be quite different, or they may vanish.", "r²SCAN+U can choose the wrong magnetic order, or give one to a crystal that really has none."], "caution": "The crystal's structure or ground state is in some doubt; see the notes after the results.", "structure": {"cell": {"a": 6.436, "c": 28.526}, "sites": [["Rb", "3a", 0, 0, 0], ["Zn", "6c", 0, 0, 0.255], ["Np", "3b", 0, 0, 0.5], ["Cl", "6c", 0, 0, 0.3315], ["Cl", "18f", 0.0051, 0.3473, 0.558]], "relaxed_in": "r²SCAN+U (U = 1 eV on Np)", "starting_structure": "a calculated one from the Alexandria database"}, "values": {"filled_shells": {"Rb 4p": {"electrons_per_atom": 6.0, "centre_eV": -9.95, "lower_mark_eV": -10.0, "upper_mark_eV": -9.9}, "Zn 3d": {"electrons_per_atom": 10.0, "centre_eV": -6.26, "lower_mark_eV": -6.4, "upper_mark_eV": -5.0}, "Np 6d": {"electrons_per_atom": 1.6, "centre_eV": null, "lower_mark_eV": null, "upper_mark_eV": -2.5}, "Np 5f": {"electrons_per_atom": 4.2, "centre_eV": -0.26, "lower_mark_eV": -1.8, "upper_mark_eV": 0.0}, "Cl 3p": {"electrons_per_atom": 5.6, "centre_eV": -2.76, "lower_mark_eV": -4.7, "upper_mark_eV": -1.5}}, "shares_within_0.3_eV_of_the_valence_band_top_percent": {"Np 5f": 90, "Cl 3p": 9, "the rest": 1}, "shares_within_0.3_eV_of_the_conduction_band_bottom_percent": {"Np 5f": 95, "Cl 3p": 3, "the rest": 2}, "shares_of_the_highest_filled_state_percent": {"Np 5f": 86, "Cl 3p": 13, "the rest": 1}, "shares_of_the_lowest_empty_state_percent": {"Np 5f": 98, "Cl 3p": 1, "the rest": 1}, "other_spins_edge_below_the_valence_band_top_eV": 0.99, "other_spins_edge_above_the_conduction_band_bottom_eV": 0.81, "top_and_bottom_have_opposite_spins": false}, "ground_state": {"method": "r²SCAN+U", "program": "dft", "energy_above_hull_meV_per_atom": 47, "magnetic_order": "ferromagnetic", "kind_of_order_is_decided_in_this_method": false}, "notes_on_the_results": {"notes": ["Part of Np 6d lies far down, among the s bands, which pull its lower mark down to −15.4 eV, and can pull its centre too, which comes out at −5.78 eV, so neither is given as a value.", "The highest energy at which Rb 4p holds most of the states is −9.89 eV, and the next band begins 3.40 eV above that.", "The remaining notes are on the crystal's structure and ground state.", "The magnetic order is undecided, since the lowest states are too close to rank with confidence.", "The electrons with a U may settle in several states, and this is the lowest that a search found in this cell."]}, "run_times": {"this_property": ["r²SCAN+U single point with density of states (12 atoms, 5×5×5 k-mesh, 10×10×10 k-mesh for the density of states, spin-polarised): 76 s on 16 vCPUs (Intel Xeon)."]}}